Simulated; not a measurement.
{"formula": "C6H3I3", "space_group": "P2_12_12_1", "property": "electric field gradients and quadrupole couplings", "method": {"name": "r²SCAN+rVV10", "program": "dft", "known_error": "In our tests on 74 crystals, 83 quadrupole couplings of various elements lay typically 10% from the measured ones, and within 25% four times in five, though small ones can be far off."}, "notes": ["The gradients are for atoms at rest. Vzz is the tensor's principal value of largest size. A coupling is the size of eQVzz/h, for the isotope's tabulated quadrupole moment Q (Stone, IAEA, INDC(NDS)-0833, 2021). A site's number counts its element's sites in the structure's order.", "Spin–orbit coupling is left out, which can move the gradients at and beside I. In our tests it moved some heavy elements' by next to nothing, and Bi's in Bi₂Se₃ by over half.", "Our tests had no ²H. Where water or a CH₃, NH₃ or NH₄ group turns, a measured coupling is an average, and can be far smaller.", "The remaining notes are on the crystal's structure and ground state.", "In a crystal of molecules, the gap in r²SCAN+rVV10 was typically 35 to 45% narrower than by G₀W₀ in our tests.", "With spin–orbit coupling a gap in r²SCAN+rVV10 is usually too narrow, so it needn't be nearer the real one than the gap without."], "caution": "The crystal's structure or ground state is in some doubt; see the notes after the results.", "structure": {"cell": {"a": 4.31, "b": 14.163, "c": 14.393}, "sites": [["C", "4a", 0.007, 0.1849, 0.2809], ["C", "4a", 0.0649, 0.5982, 0.2587], ["C", "4a", 0.0967, 0.7698, 0.2562], ["C", "4a", 0.1388, 0.3189, 0.8773], ["C", "4a", 0.219, 0.2339, 0.8354], ["C", "4a", 0.2502, 0.4018, 0.8378], ["H", "4a", 0.0179, 0.0329, 0.2716], ["H", "4a", -0.0078, 0.3207, 0.9384], ["H", "4a", 0.0389, 0.8364, 0.2237], ["I", "4a", 0.0541, 0.1074, 0.8937], ["I", "4a", 0.1312, 0.5311, 0.8996], ["I", "4a", 0.2365, 0.8115, 0.9051]], "relaxed_in": "r²SCAN+rVV10", "starting_structure": "a measured one from the Crystallography Open Database"}, "values": {"sites": {"C1": {"Vzz_1e21_V_per_m2": -3.01, "asymmetry": 0.36}, "C2": {"Vzz_1e21_V_per_m2": 2.25, "asymmetry": 0.33}, "C3": {"Vzz_1e21_V_per_m2": 2.27, "asymmetry": 0.36}, "C4": {"Vzz_1e21_V_per_m2": 2.28, "asymmetry": 0.32}, "C5": {"Vzz_1e21_V_per_m2": -2.99, "asymmetry": 0.29}, "C6": {"Vzz_1e21_V_per_m2": -2.97, "asymmetry": 0.27}, "H1": {"Vzz_1e21_V_per_m2": 2.84, "asymmetry": 0.08, "isotope": "2H", "quadrupole_coupling_size_MHz": 0.196, "highest_NQR_line_MHz": 0.151}, "H2": {"Vzz_1e21_V_per_m2": 2.84, "asymmetry": 0.08, "isotope": "2H", "quadrupole_coupling_size_MHz": 0.196, "highest_NQR_line_MHz": 0.151}, "H3": {"Vzz_1e21_V_per_m2": 2.83, "asymmetry": 0.09, "isotope": "2H", "quadrupole_coupling_size_MHz": 0.196, "highest_NQR_line_MHz": 0.151}, "I1": {"Vzz_1e21_V_per_m2": 111, "asymmetry": 0.07, "Vzz_axis": "towards a neighbouring C", "isotope": "127I", "quadrupole_coupling_size_MHz": 1841, "highest_NQR_line_MHz": 552}, "I2": {"Vzz_1e21_V_per_m2": 110, "asymmetry": 0.12, "Vzz_axis": "towards a neighbouring C", "isotope": "127I", "quadrupole_coupling_size_MHz": 1829, "highest_NQR_line_MHz": 547}, "I3": {"Vzz_1e21_V_per_m2": 108, "asymmetry": 0.07, "Vzz_axis": "towards a neighbouring C", "isotope": "127I", "quadrupole_coupling_size_MHz": 1801, "highest_NQR_line_MHz": 540}}}, "ground_state": {"method": "r²SCAN+rVV10", "program": "dft", "energy_above_hull_meV_per_atom": 263, "magnetic_order": "none"}, "notes_on_the_results": {"notes": ["By Löwdin's projections, I1's p orbital along the axis of Vzz holds 1.09 electrons, and the two across it 1.94 each on average; I2's p orbital along the axis of Vzz holds 1.09 electrons, and the two across it 1.94 each on average; I3's p orbital along the axis of Vzz holds 1.10 electrons, and the two across it 1.93 each on average. These counts move charge from anions to cations, so they compare only between sites with like neighbours, and to about 0.03 electron. In our tests such counts followed large changes of a gradient, but not always those of about 10%.", "The remaining notes are on the crystal's structure and ground state.", "The ground state's band edges weren't searched for again with spin–orbit coupling, so its gap with that may be too wide."]}, "run_times": {"this_property": ["r²SCAN+rVV10 single point with electric field gradients (48 atoms, 48 k-points): 58 s on 16 vCPUs (Intel Xeon).", "r²SCAN+rVV10 single point (48 atoms, 48 k-points): 58 s on 16 vCPUs (Intel Xeon).", "Together these used 31 vCPU-minutes."]}}